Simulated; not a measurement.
{"formula": "Ta5VRh2", "space_group": "P-4m2", "property": "relaxed structure and formation energy", "method": {"name": "r²SCAN", "program": "dft", "known_error": "On alloys and other crystals with few anions or none in our tests, it missed measured formation enthalpies by 0.05 eV per atom and volumes by 1.5% on average. Its competing phases and elements may have used any of our builds. Put on one zero, their energies agreed within 0.13 meV per atom in nine of ten, but about one magnetic run in fifty ended in another state."}, "notes": ["A learned potential took the relaxation's first steps, and DFT finished it. No distortion of lower symmetry was looked for, except any that an order of spins or orbitals brings, so the crystal may be unstable against one.", "The values with spin–orbit coupling rest on a further run, with no atom moved. All the others leave it out.", "The hull is built from a list of measured and predicted phases of these elements, in the same method. Most of those were relaxed by a learned potential and then loosely by DFT, which in a few left the potential's cell as it was.", "In our tests the cohesive energies of 22 transition metals missed by 0.4 eV per atom on average, and a compound carries its elements' errors in proportion.", "The states at the Fermi level are averaged over about 0.1 eV.", "A label such as Ta1 counts that element's sites, in the structure's order.", "The formation energy is relative to bcc Ta, bcc V and fcc Rh.", "Our list of phases has no other structure of this formula, so none was compared."], "values": {"formation_energy_eV_per_atom": -0.339, "energy_above_hull_meV_per_atom": 26, "cohesive_energy_eV_per_atom": 7.26, "band_gap_eV": 0.0, "states_at_fermi_level_per_eV_per_atom": 0.42, "unenhanced_sommerfeld_coefficient_mJ_per_K2_per_mol_of_atoms": 1.0, "density_g_per_cm3": 14.69, "volume_Å3_per_atom": 16.41, "magnetic_order": "none", "formation_energy_with_spin_orbit_eV_per_atom": -0.342, "band_gap_with_spin_orbit_eV": 0.0, "states_at_fermi_level_with_spin_orbit_per_eV_per_atom": 0.43, "dimensions_of_bonding": 3, "is_polar": false, "nearest_neighbours_Å": {"Ta–V": 2.52, "Ta–Ta": 2.55, "Ta–Rh": 2.81}, "neighbours": {"Ta1": "2 V at 2.52 Å (180° apart), 4 Rh at 2.85 Å and 8 Ta at 3.12 Å", "Ta2": "8 Ta (2 at 2.55 to 2.56 and 6 at 3.08 to 3.12 Å), 4 Rh (1 at 2.81, 1 at 2.83 and 2 at 2.86 Å) and 2 V at 3.11 Å", "V": "10 Ta (2 at 2.52 and 8 at 3.11 Å, the nearest two 180° apart) and 4 Rh at 2.85 Å", "Rh": "10 Ta at 2.81 to 2.86 Å and 2 V at 2.85 Å [icosahedron]"}, "lowest_mixture_of_other_formulas": [{"formula": "Ta3Rh", "space_group": "Pm-3n", "share_of_atoms": 0.7, "formation_energy_eV_per_atom": -0.364, "structure_is_by_analogy": true}, {"formula": "Ta2V3Rh", "space_group": "P6_3/mmc", "share_of_atoms": 0.25, "formation_energy_eV_per_atom": -0.314, "structure_is_by_analogy": true}, {"formula": "TaRh2", "space_group": "I4_1/amd", "share_of_atoms": 0.05, "formation_energy_eV_per_atom": -0.633, "structure_is_from": "our own calculations"}], "energy_above_that_mixture_meV_per_atom": 26}, "structure": {"cell": {"a": 5.106, "c": 5.034}, "sites": [["Ta", "1a", 0, 0, 0], ["Ta", "4k", 0.2496, 0.5, 0.2528], ["V", "1d", 0, 0, 0.5], ["Rh", "2g", 0, 0.5, 0.7502]], "relaxed_in": "r²SCAN", "before_relaxation": {"source": "a calculated one from the Open Quantum Materials Database", "space_group": "P-4m2", "cell": {"a": 5.127, "c": 5.054}, "sites": [["Ta", "1a", 0, 0, 0], ["Ta", "4k", 0.2495, 0.5, 0.2522], ["V", "1d", 0, 0, 0.5], ["Rh", "2g", 0, 0.5, 0.7485]]}}, "notes_on_the_results": {"notes": ["No lower state came from starting with parallel or opposed spins. The first, coarse run had moments, which died in the relaxation."]}, "run_times": {"relaxation_and_ground_state": ["The learned potential PET-OMat, first guess at the structure, which DFT may not use (8 atoms): 7 s on 4 vCPUs (Intel Xeon).", "r²SCAN single point, 10 runs: from 8 s (8 atoms, 256 k-points, light settings) to 50 s (16 atoms, 128 k-points, spin-polarised, light settings) on 4 vCPUs (AMD EPYC), summing to 4.0 min.", "r²SCAN single point (16 atoms, 128 k-points, spin-polarised, light settings): 23 s on 16 vCPUs (AMD EPYC).", "r²SCAN relaxation, 2 runs (8 atoms, 288 k-points, spin-polarised, 4 steps): 14 to 17 s each on 16 vCPUs (AMD EPYC).", "r²SCAN single point with band energies (8 atoms, 320 k-points, bands at 168 k-points): 25 s on 4 vCPUs (AMD EPYC).", "r²SCAN single point with density of states (8 atoms, 128 k-points, 1,024-point k-mesh for the density of states): 19 s on 4 vCPUs (AMD EPYC).", "r²SCAN+SOC single point with density of states (8 atoms, 128 k-points, 1,024-point k-mesh for the density of states): 19 s on 16 vCPUs (AMD EPYC).", "Together these used 39 vCPU-minutes."]}}